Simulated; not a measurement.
{"formula": "SrIn", "space_group": "Pmma", "property": "orbital make-up of the electronic states", "method": {"name": "r²SCAN, with Löwdin's projections of the states", "program": "our DFT code", "known_error": "In our tests on 61 crystals, our DFT code and VASP agreed within 0.05 eV on a centre and 1 point on a share nine times in ten, but another choice of orbitals often changes a share by 10 to 60% of itself, and typically moves a centre by 0.1 eV, or by 0.3 for an early metal's d and 0.7 for a metal's p."}, "notes": ["Our DFT code projects the states on free atoms' orbitals, made orthogonal by Löwdin's method, and our own script averages over energy, so counts and shares are approximate.", "A shell's centre is the mean energy of the middle 80% of its filled states, over all its element's atoms, and its marks are the means around their 10% and 90% points. Its count includes its share of the bonds, so a formally empty shell has one too.", "Energies are from the Fermi level, and states are counted down to −17 eV. A shell may have gaps between its marks, so its centre is a mean and needn't be a level. Weight in a distant band can pull a mark far out, and the centre too.", "Densities of states are of both spins, and are converged to about 5%, except beside narrow peaks and in dips. Those at the Fermi level are averaged over about 0.1 eV, so beside a steep edge they take in its tail.", "The rest of the states lies in shells that aren't named, such as most elements' outer s, or in no orbital, as between the atoms. Most metals' empty p shells aren't projected on, so their neighbours' counts and shares take in part of that weight.", "The empty d shell of Sr is projected on for the shares, and not for the counts.", "The d shell of Sr is wide enough to take in part of the neighbours' states, so its weight at the Fermi level can be too high.", "These states are calculated without spin–orbit coupling, which would split In 5p."], "caution": "The crystal's structure or ground state is in some doubt; see the notes after the results.", "structure": {"cell": {"a": 5.525, "b": 4.097, "c": 5.836}, "sites": [["Sr", "2e", 0.25, 0, 0.2161], ["In", "2f", 0.25, 0.5, 0.689]], "relaxed_in": "r²SCAN", "starting_structure": "a calculated one from the Alexandria database"}, "values": {"filled_shells": {"In 5s": {"electrons_per_atom": 1.6, "centre_eV": -5.23, "lower_mark_eV": -6.4, "upper_mark_eV": -2.9}, "In 5p": {"electrons_per_atom": 2.7, "centre_eV": -1.35, "lower_mark_eV": -3.8, "upper_mark_eV": -0.4}}, "states_at_the_fermi_level_per_eV_per_atom": 0.45, "mean_states_per_eV_per_atom_in_ranges_from_the_fermi_level": {"−1.5 to 0 eV": 0.7, "−0.3 to 0 eV": 0.41, "0 to 0.3 eV": 0.51, "0 to 1.5 eV": 0.55}, "shares_at_the_fermi_level_percent": {"In 5p": 50, "Sr 4d": 40, "In 5s": 5, "the rest": 5}, "states_at_the_fermi_level_per_eV_per_atom_of_its_element": {"Sr 4d": 0.35, "In 5s": 0.047, "In 5p": 0.45}}, "ground_state": {"method": "r²SCAN", "program": "our DFT code", "energy_above_hull_meV_per_atom": 21, "magnetic_order": "none"}, "notes_on_the_results": {"notes": ["Within 1.5 eV of the Fermi level the density of states, per eV and atom and averaged over about 0.1 eV, is highest (1.18) at −1.30 eV. It stays above half of that from −1.58 to −0.63 eV, which reaches beyond those 1.5 eV. Within 1.5 eV of the Fermi level it is lowest (0.36) at −0.40 eV.", "The remaining notes are on the crystal's structure and ground state.", "The crystal lies 21 meV per atom above another structure of this formula, one from the Materials Project in space group Fdd2."]}, "run_times": {"this_property": ["Our DFT code, r²SCAN single point with density of states, 2 runs (4 atoms, 378 k-points, 2,112-point k-mesh for the density of states): 39 to 56 s each on 4 vCPUs (Intel Xeon).", "Of these, the runs added for the analysis of the shells (methods run: r²SCAN) used 2.6 vCPU-minutes.", "Of these, the runs added for the analysis of the Fermi level (methods run: r²SCAN) used 3.7 vCPU-minutes.", "A calculation may also rest on runs that weren't added for it."]}}